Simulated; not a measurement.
{"formula": "SrCaAg2I6", "space_group": "R-3", "property": "orbital make-up of the electronic states", "method": {"name": "r²SCAN+rVV10, with Löwdin's projections of the states", "program": "our DFT code", "known_error": "In our tests on 61 crystals, our DFT code and VASP agreed within 0.05 eV on a centre and 1 point on a share nine times in ten, but another choice of orbitals often changes a share by 10 to 60% of itself, and typically moves a centre by 0.1 eV, or by 0.3 for an early metal's d and 0.7 for a metal's p."}, "notes": ["Our DFT code projects the states on free atoms' orbitals, made orthogonal by Löwdin's method, and our own script averages over energy, so counts and shares are approximate.", "A shell's centre is the mean energy of the middle 80% of its filled states, over all its element's atoms, and its marks are the means around their 10% and 90% points. Its count includes its share of the bonds, so a formally empty shell has one too.", "Energies are from the valence-band top, and states are counted down to −12 eV, or −17 for I 5p. A shell may have gaps between its marks, so its centre is a mean and needn't be a level. Weight in a distant band can pull a mark far out, and the centre too.", "The shares of the highest filled and the lowest empty state are means over any states that are degenerate with them. Those within 0.3 eV can differ, since a flatter band nearby can outweigh that state.", "The empty d shells of Sr and Ca are projected on for the shares, and not for the counts.", "The d shells of Sr and Ca are wide enough to take in part of the neighbours' states, so their weight in the filled states can be too high.", "These states are calculated without spin–orbit coupling, which would split I 5p.", "The remaining notes are on the crystal's structure and ground state.", "r²SCAN+rVV10 puts Cu's and Ag's filled d levels too high, so such a compound's gap is typically 1 to 2 eV too narrow, and can close.", "With spin–orbit coupling a gap in r²SCAN+rVV10 is usually too narrow, so it needn't be nearer the real one than the gap without."], "caution": "Some of these results are doubtful; see the notes after them.", "values": {"filled_shells": {"Ag 4d": {"electrons_per_atom": 9.9, "centre_eV": -2.39, "lower_mark_eV": -3.2, "upper_mark_eV": -0.7}, "I 5p": {"electrons_per_atom": 5.7, "centre_eV": -1.5, "lower_mark_eV": -3.1, "upper_mark_eV": -0.3}}, "shares_within_0.3_eV_of_the_valence_band_top_percent": {"I 5p": 77, "Ag 4d": 19, "Sr 4d": 1, "Ca 3d": 1, "the rest": 1}, "shares_within_0.3_eV_of_the_conduction_band_bottom_percent": {"Ca 3d": 14, "Sr 4d": 12, "I 5p": 7, "Ag 4d": 1, "the rest": 66}, "shares_of_the_highest_filled_state_percent": {"I 5p": 81, "Ag 4d": 18, "the rest": 1}, "shares_of_the_lowest_empty_state_percent": {"I 5p": 6, "Ca 3d": 2, "Sr 4d": 1, "Ag 4d": 1, "the rest": 90}}, "structure": {"cell": {"a": 7.997, "c": 21.439}, "sites": [["Ag", "6c", 0, 0, 0.2459], ["Sr", "3a", 0, 0, 0], ["Ca", "3b", 0, 0, 0.5], ["I", "18f", 0.0057, 0.3227, 0.5819]], "relaxed_in": "r²SCAN+rVV10", "starting_structure": "a calculated one from the Alexandria database"}, "ground_state": {"method": "r²SCAN+rVV10", "program": "our DFT code", "energy_above_hull_meV_per_atom": 61, "magnetic_order": "none"}, "notes_on_the_results": {"notes": ["The rest of the states lies in shells that aren't named, such as most elements' outer s, or in no orbital, as between the atoms. At the conduction-band bottom it is so large that the named shells are a poor description. Most metals' empty p shells aren't projected on, so their neighbours' counts and shares take in part of that weight."]}, "run_times": {"this_property": ["Our DFT code, r²SCAN+rVV10 single point with density of states, 2 runs (10 atoms, 4×4×4 k-mesh, 9×9×9 k-mesh for the density of states): 48 to 59 s each on 16 vCPUs (Intel Xeon).", "Of these, the runs added for the analysis of the shells (methods run: r²SCAN+rVV10) used 13 vCPU-minutes.", "Of these, the runs added for the analysis of the band edges (methods run: r²SCAN+rVV10) used 16 vCPU-minutes.", "A calculation may also rest on runs that weren't added for it."]}}